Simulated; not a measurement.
{"formula": "Pd5ZnSb", "space_group": "P4/mmm", "property": "plasma frequency and Fermi velocity", "method": {"name": "r²SCAN", "program": "The DFT code and BoltzTraP2 26.3.1", "known_error": "In our tests on 28 metals, its plasma frequencies missed the measured ones by 13% in the median and were mostly too high, most of all in the magnets Fe and FeSn, at 1.7 and 2.6 times the measured."}, "notes": ["BoltzTraP2 interpolated the bands from 405 irreducible k-points. The sums over the Fermi surface are at 300 K, without spin–orbit coupling. The plasma frequency is Drude's, unscreened. All electrons are taken to have one mean free path λ, which isn't calculated. Correlations that make electrons heavier are left out."], "structure": {"cell": {"a": 4.008, "c": 7.177}, "sites": [["Pd", "1a", 0, 0, 0], ["Pd", "4i", 0, 0.5, 0.2596], ["Zn", "1c", 0.5, 0.5, 0], ["Sb", "1b", 0, 0, 0.5]], "relaxed_in": "r²SCAN", "starting_structure": "a calculated one from the Open Quantum Materials Database"}, "values": {"plasma_frequency_eV": 5.1, "rms_fermi_velocity_1e5_m_per_s": 7.48, "resistivity_times_mean_free_path_1e-16_ohm_m2": 15.0, "lowest_plasma_frequency_eV": 4.66, "highest_plasma_frequency_eV": 5.89, "resistivity_times_mean_free_path_along_best_axis_1e-16_ohm_m2": 11.7, "resistivity_times_mean_free_path_along_worst_axis_1e-16_ohm_m2": 17.6}, "ground_state": {"method": "r²SCAN", "program": "dft", "energy_above_hull_meV_per_atom": 35, "magnetic_order": "none"}, "notes_on_the_results": {"notes": ["The plasma frequency is 4.66 eV in the ab plane and 5.89 along c, with a root mean square of 5.10. On their own k-mesh, these sums have 0.29 states per eV and atom at the Fermi level.", "The resistivity times λ is 17.6 × 10⁻¹⁶ Ω m² in the ab plane and 11.7 along c, with a harmonic mean of 15.0."]}, "run_times": {"this_property": ["r²SCAN single point with band energies, 2 runs (7 atoms, 384 k-points): 16 s (bands at 75 k-points) and 16 s (bands at 175 k-points) on 4 vCPUs (AMD EPYC).", "r²SCAN single point with band energies, 3 runs (7 atoms, 384 k-points): from 10 s (bands at 405 k-points) to 13 s (bands at 320 k-points) on 16 vCPUs (AMD EPYC), summing to 36 s.", "BoltzTraP2, band interpolation and Boltzmann transport, 3 runs (7 atoms, 5 bands): from 10 s (75 irreducible k-points) to 12 s (405 irreducible k-points) on 4 vCPUs (AMD EPYC), summing to 32 s.", "Together these used 14 vCPU-minutes."]}}